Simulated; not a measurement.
{"formula": "ZnCoCr4O8", "space_group": "F-43m", "property": "surface energy and band edges", "of": {"face": "(3 1 1)", "terminations": ["2 O (out of 3 O), with O at 0.17 Å beneath it as cut", "O (out of 3 O), with Cr at 0.57 Å, 3 O at 1.11 Å, O at 1.34 Å and Zn at 1.50 Å beneath it as cut"]}, "method": {"name": "r²SCAN+U (U = 2.3 eV on Co and 1 eV on Cr) on a slab", "program": "dft"}, "notes": ["The cut shares one plane's atoms unevenly between the two sides, and a face that ends in a whole plane can have very different values.", "The cut breaks 13.8 Cr–O (1.99 to 2.00 Å), 3.5 Zn–O (1.97 Å) and 1.7 Co–O (1.97 Å) bonds per nm², for the two new faces together.", "The slab's two sides differ, so its energy and stress are their means, and any pair of numbers is in the order of the terminations.", "With a U, the d or f electrons at a face may have several states, and no other was sought.", "The slab is bare and stoichiometric. A learned potential (PET-OMat) chose its cut.", "The remaining notes are on the crystal's structure and ground state.", "In our tests on oxides, the gap in r²SCAN with a U missed measured ones by 0.5 eV on average, and was about as often too wide as too narrow.", "r²SCAN+U can choose the wrong magnetic order, or give one to a crystal that really has none."], "caution": "Some of these results are doubtful; see the notes after them.", "structure": {"cell": {"a": 8.339}, "sites": [["Zn", "4a", 0, 0, 0], ["Co", "4c", 0.25, 0.25, 0.25], ["Cr", "16e", 0.625, 0.625, 0.625], ["O", "16e", 0.3867, 0.3867, 0.3867], ["O", "16e", 0.8639, 0.8639, 0.8639]], "relaxed_in": "r²SCAN+U (U = 2.3 eV on Co and 1 eV on Cr)", "starting_structure": "a calculated one from the Materials Project", "slab": {"atoms": 112, "thickness_A": 20.0, "surface_cell": {"a": 5.92, "b": 10.23, "gamma": 73.2}}}, "values": {"mean_surface_energy_J_per_m2": null, "ionisation_energy_eV": null, "electron_affinity_eV": null}, "ground_state": {"method": "r²SCAN+U", "program": "dft", "energy_above_hull_meV_per_atom": 1, "magnetic_order": "antiferromagnetic", "kind_of_order_is_decided_in_this_method": false}, "notes_on_the_results": {"notes": ["Those differ slightly, which adds to the error of any difference between the runs, and can by itself fail a check.", "As cut, the slab has an electric field inside, from a polar cut or from charge that passes between its sides, and it wasn't relaxed. Another termination of this face needn't have one. Such a field tilts a slab's levels, and makes its energy depend on its thickness. So its figures are unreliable, and none is given as a value.", "The remaining notes are on the crystal's structure and ground state.", "The magnetic order is undecided, since the lowest states are too close to rank with confidence.", "The gap depends on the order: in r²SCAN+U and on the same k-points, another state, with a net moment of 3.0 μB per formula unit, has a gap that is 0.35 eV narrower.", "In its magnetic order, a distortion strains the crystal by up to 0.5% and shifts atoms by up to 0.02 Å, which is averaged out in the structure that is given."], "on_the_method": {"known_error": "None applies, since it gives no value."}}, "run_times": {"this_property": ["The learned potential PET-OMat, first guess at the structure, which DFT may not use (28 atoms): 9 s on 4 vCPUs (AMD EPYC).", "The learned potential PET-OMat, screening and relaxations of candidate slabs, 8 runs: from 11 s (at most 96 atoms) to 3.6 min (at most 200 atoms, 3 faces) on 16 vCPUs, summing to 13 min.", "r²SCAN+U single point, 31 runs (spin-polarised): from 12 s (28 atoms, 48 k-points) to 13 min (168 atoms, 9 k-points, cell with vacuum) on 16 vCPUs, summing to 2.0 h.", "r²SCAN+U single point, 10 runs (spin-polarised, cell with vacuum): from 22 min (112 atoms, 60 k-points) to 3.2 h (252 atoms, 24 k-points) on 32 vCPUs, summing to 9.1 h.", "r²SCAN+U relaxation in a fixed cell, 9 runs (spin-polarised): from 49 s (28 atoms, 48 k-points, 5 steps) to 25 min (84 atoms, 6 k-points, cell with vacuum, 22 steps) on 16 vCPUs, summing to 88 min.", "r²SCAN+U relaxation in a fixed cell, 2 runs (168 atoms, 9 k-points, spin-polarised, cell with vacuum, 7 steps): 13 to 22 min each on 32 vCPUs.", "r²SCAN+U single point with band energies, 4 runs (spin-polarised, cell with vacuum): from 8.1 min (140 atoms, 8 k-points, bands at 22 k-points) to 25 min (168 atoms, 9 k-points, bands at 14 k-points) on 16 vCPUs, summing to 63 min.", "r²SCAN+U single point with band energies (28 atoms, 24 k-points, bands at 1 k-point, spin-polarised): 54 s on 4 vCPUs (Intel Xeon).", "HSE06 single point with band energies (28 atoms, 24 k-points, bands at 2 k-points, spin-polarised): 60 s on 16 vCPUs (AMD EPYC).", "HSE06 single point, 4 runs (spin-polarised, cell with vacuum): from 2.6 h (84 atoms, 6 k-points) to 14 h (112 atoms, 4 k-points) on 32 vCPUs, summing to 29 h.", "HSE06 single point, with its SCF unconverged, 3 runs (spin-polarised, cell with vacuum): from 14 min (84 atoms, 6 k-points) to 48 min (112 atoms, 4 k-points) on 32 vCPUs, summing to 1.7 h.", "r²SCAN+U single point, with its SCF unconverged (84 atoms, 16 k-points, spin-polarised, cell with vacuum): 2.5 h on 16 vCPUs (AMD EPYC).", "r²SCAN+U single point, with its SCF unconverged (84 atoms, 100 k-points, spin-polarised, cell with vacuum): 15 h on 32 vCPUs (Intel Xeon).", "r²SCAN+U single point, out of memory (84 atoms, 16 k-points, spin-polarised, cell with vacuum): 10 s on 16 vCPUs (Intel Xeon).", "r²SCAN+U single point, out of memory (84 atoms, 100 k-points, spin-polarised, cell with vacuum): 19 s on 32 vCPUs (Intel Xeon).", "r²SCAN+U single point (84 atoms, 16 k-points, spin-polarised, cell with vacuum): 87 min on 16 vCPUs (Intel Xeon).", "r²SCAN+U single point (84 atoms, 100 k-points, spin-polarised, cell with vacuum): 3.6 h on 32 vCPUs (Intel Xeon).", "r²SCAN+U single point, unfinished (252 atoms, 24 k-points, spin-polarised, cell with vacuum): 2.6 h on 32 vCPUs (AMD EPYC).", "Together these used 2116 vCPU-hours.", "These runs were for 12 cuts of its faces together."]}}